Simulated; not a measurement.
{"formula": "Rb2FeF4", "space_group": "I4/mmm", "property": "relaxed structure and formation energy", "method": {"name": "r²SCAN+U (U = 2.5 eV on Fe)", "program": "dft", "known_error": "On oxides and halides with a U in our tests, it missed measured formation enthalpies by 0.03 eV per atom and volumes by 1% on average. Its competing phases and elements may have used any of our builds. Put on one zero, their energies agreed within 0.13 meV per atom in nine of ten, but about one magnetic run in fifty ended in another state."}, "notes": ["A learned potential took the relaxation's first steps, and DFT finished it. No distortion of lower symmetry was looked for, except any that an order of spins or orbitals brings, so the crystal may be unstable against one.", "The hull is built from a list of measured and predicted phases of these elements, in the same method. Most of those were relaxed by a learned potential and then loosely by DFT, which in a few left the potential's cell as it was.", "The energies of the metals with a U, and of O₂, F₂ and Cl₂, each have a shift that is fitted to measured formation enthalpies.", "In our tests on fluorides of Cr and Co, the method favoured the metal's higher valence by about 0.2 eV per metal atom, which bears on the energy above the hull.", "A label such as F1 counts that element's sites, in the structure's order.", "The formation energy is relative to bcc Rb, Fe's fitted energy and F₂'s fitted energy.", "The relaxed crystal is itself among the listed phases, one from the Materials Project.", "Its gap is called direct or indirect in the zone of the magnetic cell, which is twice as large as the crystal's primitive cell and folds its bands.", "In our tests on five chlorides and bromides, the gap in r²SCAN with a U was up to 1.5 eV too narrow. We have tested no fluoride, whose gap may be several eV too narrow.", "r²SCAN+U can choose the wrong magnetic order, or give one to a crystal that really has none."], "caution": "Some of these results are doubtful; see the notes after them.", "structure": {"cell": {"a": 4.243, "c": 13.52}, "sites": [["Rb", "4e", 0, 0, 0.3567], ["Fe", "2a", 0, 0, 0], ["F", "4c", 0, 0.5, 0], ["F", "4e", 0, 0, 0.1488]], "relaxed_in": "r²SCAN+U (U = 2.5 eV on Fe)", "before_relaxation": {"source": "a calculated one from the Materials Project", "space_group": "I4/mmm", "cell": {"a": 4.229, "c": 13.461}, "sites": [["Rb", "4e", 0, 0, 0.3564], ["Fe", "2a", 0, 0, 0], ["F", "4c", 0, 0.5, 0], ["F", "4e", 0, 0, 0.1487]]}}, "values": {"formation_energy_eV_per_atom": -2.833, "energy_above_hull_meV_per_atom": 0, "band_gap_eV": 3.07, "gap_is_direct": false, "least_direct_gap_eV": 3.1, "density_g_per_cm3": 4.13, "volume_Å3_per_atom": 17.39, "magnetic_order": "antiferromagnetic", "kind_of_order_is_decided_in_this_method": true, "net_moment_μB_per_formula_unit": 0.0, "dimensions_of_bonding": 3, "is_polar": false, "nearest_neighbours_Å": {"Fe–F": 2.01, "Rb–F": 2.81}, "neighbours": {"Rb": "9 F (1 at 2.81, 4 at 2.87 and 4 at 3.00 Å)", "Fe": "6 F (2 at 2.01 and 4 at 2.12 Å) [FeF₆ octahedron]", "F1": "2 Fe at 2.12 Å (180° apart) and 4 Rb at 2.87 Å", "F2": "1 Fe at 2.01 Å and 5 Rb (1 at 2.81 and 4 at 3.00 Å)"}, "shortest_distances_of_other_pairs_Å": {"Rb–Fe": 3.57, "Rb–Rb": 3.88}, "lowest_mixture_of_other_formulas": [{"formula": "RbFeF3", "space_group": "I4/mcm", "share_of_atoms": 0.714, "formation_energy_eV_per_atom": -2.786, "structure_is_by_analogy": true}, {"formula": "RbF", "space_group": "Fm-3m", "share_of_atoms": 0.286, "formation_energy_eV_per_atom": -2.881, "structure_is_from": "the Materials Project"}], "energy_above_that_mixture_meV_per_atom": -20}, "notes_on_the_results": {"notes": ["Through its 6 F, Fe shares corners with 4 Fe (Fe–F–Fe 180°). That count leaves out Rb.", "Learned potentials relaxed some other structures of this formula and put them higher, and DFT didn't calculate them. The nearest is in space group Pbam, and is estimated to lie about 75 meV per atom higher.", "Occupations of the d shells' natural orbitals, out of 1 for each spin, with U = 2.5 eV on Fe: Fe, majority 1.00 × 3, 0.99 × 2 and minority 0.99, 0.10, 0.06, 0.03 × 2.", "The electrons with a U may settle in several states, and this is the lowest that a search found in this cell."]}, "run_times": {"relaxation_and_ground_state": ["The learned potential PET-OMat, first guess at the structure, which DFT may not use (7 atoms): 12 s on 4 vCPUs (AMD EPYC).", "r²SCAN+U single point, 13 runs: from 4 s (7 atoms, 72 k-points, spin-polarised) to 16 s (14 atoms, 36 k-points, spin-polarised) on 4 vCPUs, summing to 98 s.", "r²SCAN+U single point, 2 runs (14 atoms, spin-polarised): 6 s (144 k-points) and 8 s (160 k-points) on 16 vCPUs (AMD EPYC).", "r²SCAN+U search for the lowest filling of the orbitals, 3 runs (spin-polarised, light settings): from 8 s (7 atoms, 32 k-points) to 86 s (14 atoms, 3×3×3 k-mesh) on 4 vCPUs (AMD EPYC), summing to 1.7 min.", "r²SCAN+U relaxation (7 atoms, 72 k-points, spin-polarised, 5 steps): 18 s on 4 vCPUs (Intel Xeon).", "r²SCAN+U relaxation (14 atoms, 36 k-points, spin-polarised, 7 steps): 11 s on 16 vCPUs (AMD EPYC).", "r²SCAN+U single point with band energies, 2 runs (14 atoms, 144 k-points, spin-polarised): 6 s (bands at 13 k-points) and 9 s (bands at 63 k-points) on 16 vCPUs (AMD EPYC).", "Together these used 26 vCPU-minutes."]}}